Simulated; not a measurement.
{"material": "amorphous Zn₇₇Sn₁₃Al₁₀ oxide", "family": "amorphous oxide semiconductors", "design": {"base": "Zn", "second": "Sn", "second_percent": 13, "third": "Al", "third_percent": 10, "fourth": null, "fourth_percent": 0}, "nominal_atomic_percent": {"Al": 4.59, "O": 54.13, "Sn": 5.96, "Zn": 35.32}, "method": "One cell of this glass, which learned potentials quenched from the melt and DFT then relaxed. One cell's values scatter about the glass's. Springs kept the hot anions from pairing. So fast a quench leaves more disorder than a real glass has, and the composition may really crystallise or unmix. VASP then calculated the cells in r²SCAN+rVV10 at one k-point, without spin. A cell counts as relaxed if no force is over 0.15 eV/Å. A learned potential proposes how the ions follow a strain or a field, and directions in which it slides are pinned. That can leave one cell's modulus a fifth too high. The moduli are Voigt's averages, an upper bound. Neighbours are counted within 1.32 times the cation's usual distance to its three nearest anions, and their means are over the cations. The mean bond length averages each kind of bond's median. The formation energy is from the elements' crystals and molecules, whose runs had their own cutoff and k-meshes, with no correction. The electrons' responses are plain r²SCAN's. ε∞ is from our DFT code, by perturbation theory on a 3×3×3 mesh, with the cells as VASP had relaxed them. The ions' part of κ is VASP's, with Born charges from a finite field at one k-point. The spectrum is VASP's, of independent electrons on a 3×3×3 mesh, with the empty bands raised by HSE06's shift. Tauc's line is fitted where α is 30,000 to 200,000 per cm, and no gap is given where it ends well below the cells' lowest transitions. The index is at 633 nm, from our DFT code's ε∞, with that spectrum's dispersion.", "check_against_measurements": {"summary": "Against measurements on dense films and bulk glasses of oxides and oxynitrides, this method's mean error, and its root-mean-square error in a change, were: density 1% low and 5% (45 cases); Young's modulus 18% low and 21% (29 cases); index 1% high and 3% (34 cases); dielectric constant κ 3% low and 37% (76 cases); Tauc gap 13% low and 23% (31 cases, and 1 with no value). Over amorphous materials of all sorts, they were 1% high and 2% for 50 bond lengths, and 1% high and 13% for 53 coordination numbers. No formation energy or thermal conductivity was compared. Those cases had ε∞ from VASP's finite field at one k-point, so the index and κ with our DFT code's ε∞ haven't been compared with measurements.", "properties": {"density": {"bar": "met", "least_change_taken_as_resolved": "12%"}, "Young's modulus": {"bar": "missed, with an error in a change of 21% (23% among films), against a bar of 11% and 64% for predicting no change", "least_change_taken_as_resolved": "26%"}, "refractive index": {"bar": "missed, with an error in a change of 4.1% among films, against a bar of 3.5% and 19% for predicting no change", "least_change_taken_as_resolved": "7%"}, "dielectric constant κ": {"bar": "missed, with an error in a change of 37% (45% among films), against a bar of 15% and 90% for predicting no change", "least_change_taken_as_resolved": "57%"}, "mean bond length": {"bar": "missed, with an error in a change of 2.7% among films, against a bar of 2% and 22% for predicting no change", "least_change_taken_as_resolved": "4%"}, "mean coordination number": {"bar": "missed, with an error in a change of 13% (15% among films), against a bar of 10% and 69% for predicting no change", "least_change_taken_as_resolved": "17%"}}}, "atoms_in_the_cell": {"Al": 4, "O": 53, "Sn": 6, "Zn": 35}, "density_g_per_cm3": 5.488, "youngs_modulus_gpa": 88.248, "mean_coordination": 4.4, "mean_bond_length_angstrom": 1.978, "formation_energy_ev_per_atom": -1.745, "static_dielectric_constant": 11.823, "refractive_index": 2.051, "bulk_modulus_gpa": 84.264, "shear_modulus_gpa": 33.29, "electronic_dielectric_constant": 4.0, "hse06_gap_between_levels_at_gamma_ev": 2.541, "failures": [], "structure_from_the_learned_potential": {"cubic_cell_side_angstrom": 10.662, "positions_angstrom": {"Al": [[5.1, 3.536, 5.993], [10.574, 2.978, 2.514], [9.85, 5.288, 10.659], [3.439, 7.191, 2.523]], "O": [[5.618, 7.765, 10.543], [3.089, 9.292, 8.34], [8.801, 5.307, 6.757], [0.633, 7.734, 7.227], [10.324, 6.765, 4.45], [0.177, 9.664, 2.157], [0.765, 3.594, 7.132], [2.151, 1.116, 6.675], [8.159, 1.723, 6.211], [5.18, 4.859, 10.085], [0.875, 9.489, 5.214], [9.386, 2.379, 8.636], [1.75, 5.615, 5.858], [2.812, 6.982, 0.927], [1.034, 3.861, 3.537], [4.92, 8.117, 2.903], [5.994, 6.981, 7.518], [1.229, 1.837, 1.602], [10.103, 6.543, 1.231], [3.244, 0.175, 3.77], [9.195, 3.815, 3.733], [4.368, 2.478, 1.504], [7.158, 2.358, 0.356], [8.492, 8.241, 6.523], [2.514, 3.914, 9.609], [6.764, 10.56, 1.509], [8.573, 10.094, 4.208], [3.971, 4.389, 7.098], [6.762, 2.011, 3.77], [7.463, 6.897, 4.094], [8.45, 7.842, 9.111], [3.002, 6.566, 8.566], [6.131, 4.746, 5.14], [1.364, 1.227, 9.541], [9.542, 1.516, 2.743], [2.012, 7.893, 3.275], [3.934, 3.245, 4.551], [3.241, 8.292, 5.759], [10.226, 3.68, 0.757], [8.273, 8.437, 1.715], [10.246, 0.027, 7.414], [0.562, 8.745, 10.325], [3.81, 5.682, 3.321], [0.037, 5.785, 9.153], [6.376, 3.487, 7.553], [8.141, 5.234, 10.247], [6.884, 10.6, 8.506], [5.017, 1.72, 6.204], [6.259, 4.717, 2.291], [4.753, 1.355, 9.615], [5.95, 9.644, 5.553], [9.415, 0.296, 0.259], [2.752, 10.338, 0.743]], "Sn": [[9.602, 6.849, 7.75], [0.575, 1.733, 7.75], [2.153, 4.856, 7.825], [8.821, 10.371, 2.208], [0.78, 0.006, 0.444], [1.367, 7.498, 5.237]], "Zn": [[9.107, 6.995, 2.951], [8.311, 3.473, 7.341], [3.382, 0.023, 9.589], [1.673, 7.996, 8.948], [4.514, 3.898, 2.775], [8.515, 0.683, 7.89], [4.171, 7.781, 7.403], [6.516, 0.565, 10.323], [9.375, 8.219, 0.097], [6.751, 4.25, 0.494], [3.119, 1.117, 2.024], [7.02, 6.727, 9.935], [3.282, 1.535, 5.206], [10.449, 4.851, 4.796], [2.548, 4.566, 4.425], [7.025, 8.765, 7.791], [6.176, 1.742, 2.009], [1.346, 2.982, 0.027], [1.562, 9.91, 3.459], [6.186, 8.657, 1.481], [6.494, 0.816, 5.297], [5.472, 5.106, 8.181], [4.085, 6.501, 10.303], [5.678, 1.623, 7.966], [7.384, 8.663, 4.775], [1.055, 7.643, 1.391], [4.391, 9.304, 4.455], [9.728, 9.683, 5.823], [5.748, 6.214, 3.543], [9.013, 2.245, 10.551], [8.746, 1.884, 4.433], [4.21, 3.138, 10.247], [7.3, 3.958, 3.746], [2.179, 9.882, 6.71], [7.194, 6.152, 5.988]]}}, "structure_relaxed_by_dft": {"cubic_cell_side_angstrom": 10.618, "positions_angstrom": {"Al": [[5.074, 3.507, 5.962], [10.522, 2.984, 2.521], [9.826, 5.258, 10.588], [3.413, 7.176, 2.5]], "O": [[5.603, 7.751, 10.477], [3.098, 9.246, 8.303], [8.812, 5.271, 6.702], [0.655, 7.728, 7.197], [10.275, 6.718, 4.439], [0.157, 9.625, 2.155], [0.736, 3.579, 7.052], [2.132, 1.117, 6.635], [8.161, 1.712, 6.204], [5.166, 4.85, 10.038], [0.865, 9.469, 5.179], [9.361, 2.373, 8.627], [1.73, 5.607, 5.85], [2.782, 6.966, 0.908], [1.037, 3.779, 3.59], [4.899, 8.082, 2.895], [5.985, 6.945, 7.497], [1.218, 1.81, 1.608], [10.052, 6.507, 1.207], [3.252, 0.17, 3.754], [9.159, 3.826, 3.715], [4.343, 2.476, 1.481], [7.119, 2.351, 0.352], [8.467, 8.201, 6.47], [2.494, 3.876, 9.554], [6.719, 10.525, 1.525], [8.504, 10.09, 4.2], [3.921, 4.332, 7.068], [6.734, 2.015, 3.783], [7.43, 6.851, 4.068], [8.425, 7.821, 9.05], [3.004, 6.531, 8.53], [6.087, 4.742, 5.13], [1.378, 1.205, 9.498], [9.483, 1.526, 2.714], [1.99, 7.873, 3.251], [3.93, 3.232, 4.515], [3.23, 8.246, 5.726], [10.197, 3.674, 0.766], [8.23, 8.398, 1.722], [10.217, 0.01, 7.408], [0.546, 8.709, 10.276], [3.766, 5.662, 3.292], [0.077, 5.744, 9.081], [6.346, 3.463, 7.512], [8.125, 5.206, 10.145], [6.847, 10.559, 8.47], [4.995, 1.69, 6.169], [6.235, 4.708, 2.272], [4.733, 1.34, 9.581], [5.943, 9.567, 5.592], [9.36, 0.287, 0.247], [2.741, 10.269, 0.758]], "Sn": [[9.579, 6.841, 7.697], [0.574, 1.732, 7.72], [2.107, 4.848, 7.801], [8.767, 10.334, 2.198], [0.772, 0.0, 0.441], [1.351, 7.479, 5.201]], "Zn": [[9.072, 6.923, 2.933], [8.284, 3.464, 7.336], [3.359, 0.019, 9.556], [1.687, 7.955, 8.937], [4.475, 3.896, 2.738], [8.496, 0.671, 7.9], [4.159, 7.742, 7.366], [6.476, 0.549, 10.292], [9.307, 8.192, 0.09], [6.742, 4.254, 0.481], [3.119, 1.11, 2.014], [6.978, 6.697, 9.81], [3.257, 1.54, 5.172], [10.4, 4.796, 4.884], [2.537, 4.549, 4.436], [6.971, 8.759, 7.692], [6.151, 1.764, 2.018], [1.356, 2.955, 0.049], [1.559, 9.895, 3.436], [6.166, 8.611, 1.475], [6.491, 0.792, 5.293], [5.419, 5.071, 8.13], [4.077, 6.493, 10.26], [5.651, 1.597, 7.929], [7.362, 8.614, 4.729], [1.025, 7.633, 1.398], [4.387, 9.267, 4.457], [9.682, 9.68, 5.789], [5.702, 6.187, 3.54], [8.977, 2.238, 10.539], [8.727, 1.879, 4.424], [4.204, 3.127, 10.182], [7.272, 3.962, 3.74], [2.158, 9.834, 6.693], [7.189, 6.123, 5.96]]}}, "run_times": ["r²SCAN response to a field in our DFT code, 4 runs (96 to 100 atoms): 24 to 32 s each on one H100."]}